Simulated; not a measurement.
{"formula": "Ba2Ta6O15(TeO3)2", "space_group": "C2/m", "property": "Seebeck coefficient against doping and temperature", "of": {"carriers": "holes"}, "method": {"name": "Boltzmann equation at a constant relaxation time, on HSE06's bands with spin–orbit coupling, as our own script fitted them to its levels and r²SCAN's", "program": "The DFT code and BoltzTraP2 26.3.1", "known_error": "In our only tests with gaps over 1 eV in r²SCAN, on three oxides and TiCoSb, whose gaps reach 2.2 eV, it fell short of all 14 measured coefficients, typically by a third. Our checks add no k-points between the lines that a note describes, so a value can occasionally be off by several times what they show, above all where many bands cross near an edge, as in a supercell."}, "notes": ["Each mass is that of one parabolic band with as many holes and the same conductivity or Seebeck coefficient.", "While one sign of carrier conducts, the coefficient depends on how the relaxation time changes with energy, and not on its length. The second set of values has scattering in proportion to the density of states, which in doped crystals missed measurements by more, nearly always falling short, and sometimes had the wrong sign.", "Doping only moves the Fermi level in the static crystal's bands, which is crude at 10²¹ per cm³. Phonon drag and polarons are left out, and whether the crystal can be so doped or so heated isn't calculated.", "The remaining notes are on the crystal's structure and ground state.", "In a wide-gap oxide of Ti, V, Nb, Ta, Mo or W, the gap in r²SCAN is typically 0 to 15% below the measured edge of absorption, by our tests."], "caution": "Some of these results are doubtful; see the notes after them.", "structure": {"cell": {"a": 16.751, "b": 5.694, "c": 9.613, "beta": 96.77}, "sites": [["Ba", "4i", 0.1372, 0, 0.5283], ["Ta", "4i", 0.0996, 0, 0.9192], ["Ta", "4i", 0.3236, 0, 0.8264], ["Ta", "4i", 0.4793, 0, 0.3355], ["Te", "4i", 0.2748, 0, 0.2481], ["O", "2a", 0, 0, 0], ["O", "4h", 0, 0.2791, 0.5], ["O", "4i", 0.2093, 0, 0.8479], ["O", "4i", 0.358, 0, 0.3975], ["O", "4i", 0.4181, 0, 0.721], ["O", "8j", 0.066, 0.2412, 0.7792], ["O", "8j", 0.1454, 0.2487, 0.0536], ["O", "8j", 0.218, 0.2404, 0.3307]], "relaxed_in": "r²SCAN", "starting_structure": "a measured one from the Crystallography Open Database"}, "values": {"net_doping_per_cm3": [1e+18, 1e+19, 1e+20, 1e+21], "seebeck_coefficient_microvolt_per_K": {"300 K": [692, 494, 302, 142], "600 K": [783, 585, 387, 194], "900 K": [816, 618, 420, 222]}, "seebeck_coefficient_with_scattering_by_density_of_states_microvolt_per_K": {"300 K": [620, 422, 227, 79], "600 K": [730, 532, 336, 158], "900 K": [781, 582, 385, 193]}, "seebeck_coefficient_by_axis_microvolt_per_K": {"best conducting": {"300 K": [710, 512, 319, 153], "600 K": [788, 589, 391, 194], "900 K": [809, 610, 412, 210]}, "second": {"300 K": [651, 453, 259, 104], "600 K": [765, 567, 370, 191], "900 K": [835, 637, 439, 252]}, "third": {"300 K": [null, null, 324, 129], "600 K": [815, 617, 419, 233], "900 K": [900, 702, 504, 314]}}, "conductivity_over_relaxation_time_1e18_per_ohm_m_s": {"300 K": [0.0075, 0.075, 0.72, 5.8], "600 K": [0.0056, 0.056, 0.55, 5.1], "900 K": [0.0047, 0.047, 0.47, 4.5]}, "conductivity_over_relaxation_time_by_axis_1e18_per_ohm_m_s": {"best conducting": {"300 K": [0.015, 0.15, 1.5, 13], "600 K": [0.013, 0.13, 1.3, 12], "900 K": [0.011, 0.11, 1.1, 10]}, "second": {"300 K": [0.0069, 0.068, 0.64, 3.8], "600 K": [0.0038, 0.038, 0.37, 3.2], "900 K": [0.0033, 0.033, 0.32, 3.1]}, "third": {"300 K": [null, null, 0.03, 0.28], "600 K": [0.00026, 0.0026, 0.026, 0.25], "900 K": [0.00029, 0.0029, 0.029, 0.29]}}, "fermi_level_below_the_valence_band_top_eV": {"300 K": [-0.15, -0.09, -0.02, 0.05], "600 K": [-0.36, -0.24, -0.12, 0.02], "900 K": [-0.58, -0.4, -0.22, -0.03]}, "conductivity_mass_in_electron_masses": {"300 K": [3.8, 3.8, 3.9, 4.9], "600 K": [5.1, 5.1, 5.1, 5.5], "900 K": [6.0, 6.0, 6.0, 6.3]}, "seebeck_mass_in_electron_masses": {"300 K": [4.7, 4.7, 4.8, 5.6], "600 K": [4.7, 4.7, 4.7, 4.6], "900 K": [4.1, 4.1, 4.0, 3.9]}, "highest_power_factor_over_relaxation_time_1e10_W_per_m_K2_s": {"300 K": 12, "600 K": 19, "900 K": 22}, "doping_at_that_power_factor_per_cm3": {"300 K": 1e+21, "600 K": 1e+21, "900 K": 1e+21}, "seebeck_coefficient_at_that_power_factor_microvolt_per_K": {"300 K": 142, "600 K": 194, "900 K": 222}, "gap_of_these_bands_eV": 4.32}, "ground_state": {"method": "r²SCAN", "program": "dft", "energy_above_hull_meV_per_atom": 0, "magnetic_order": "none"}, "notes_on_the_results": {"notes": ["The bands are r²SCAN's, corrected by a fit to HSE06's own levels at 36 k-points. Near the edges the fit misses a point that is left out of it by about 6 meV, on average.", "The bands have a gap of 4.32 eV, against a gap of 3.31 eV in r²SCAN with spin–orbit coupling.", "Within 0.3 eV of their top, the valence bands have maxima at the zone-boundary point k = (1, 0, −0.5) (one valley), at the zone-boundary point k = (1, 0, −0.5) (one valley, 0.20 eV lower), at the zone-boundary point k = (1, 0, 0) (one valley, 0.21 eV lower) and at a point near k = (0.69, 0, −0.15) (2 valleys, 0.29 eV lower). Here k is in the reciprocal axes of the conventional cell. Valleys with a barrier of under 15 meV between them count as one. Where two bands cross, the interpolation can make the crossing look like a valley.", "The sums count the calculated bands' states within 1.2 eV of the band edges, with BoltzTraP2's limit on the Fermi function's argument (fd._FD_XMAX) set to 60. For the second set, our script finds the mean squared velocity at each energy in bins of 0.005 meV, on up to eight randomly shifted k-meshes.", "BoltzTraP2 interpolated the bands from 1,951 k-points that symmetry leaves distinct, and misses further points near the edges by about 1 meV. The crystal's lattice planes lie up to 9.5 Å apart, so each k-point near a band edge was put on a line of 16 across the zone, at right angles to those planes. As a check, the sums were repeated with lines of half as many, and with a Fourier series that is smoother from one line to the next, each time with other random shifts. That changes the given tables of Seebeck coefficients and conductivities by 1% or less, with a coefficient's size taken as at least 86 μV/K and at most 500. The values along an axis are null wherever it conducts under 2% as well as the best, since the fit's errors of a few meV can exceed the bands' own dispersion along it.", "The values without an axis are for grains of all orientations side by side. In so low a symmetry the axes are the conductivity's principal ones, which are found anew at each doping and temperature. It can conduct under 5% as well along the third as it does at best, so the coefficient there is of little use.", "The highest power factor is sought among the dopings of 10¹⁷ to 10²¹ per cm³ that give the coefficient the carriers' own sign, and leave the Fermi level within 0.5 eV of the gap. At 300, 600 and 900 K it is still rising at one of those limits."]}, "run_times": {"this_property": ["r²SCAN+SOC single point with band energies, 9 runs (31 atoms, 24 k-points): from 28 s (bands at 6 k-points) to 77 s (bands at 47 k-points) on 16 vCPUs (AMD EPYC), summing to 8.8 min.", "Gaussian-process model of a hybrid's correction to the bands, 3 runs: 1 to 2 s each on 4 vCPUs (AMD EPYC), summing to 5 s.", "HSE06+SOC single point with band energies, 5 runs (31 atoms, 10 k-points, bands at 6 k-points, light settings): 93 s to 1.8 min each on 32 vCPUs (AMD EPYC), summing to 8.2 min.", "r²SCAN+SOC single point with band energies, 29 runs (31 atoms, 24 k-points): from 79 s (bands at 59 k-points) to 4.7 min (bands at 60 k-points) on 16 vCPUs (Intel Xeon), summing to 92 min.", "BoltzTraP2, band interpolation and Boltzmann transport, 3 runs (31 atoms, 23 bands): from 26 s (987 irreducible k-points) to 40 s (1,951 irreducible k-points) on 4 vCPUs (AMD EPYC), summing to 1.7 min.", "BoltzTraP2, band interpolation and search for valleys (31 atoms, 23 bands, 228 irreducible k-points): 4 s on 4 vCPUs (AMD EPYC).", "Together these used 31 vCPU-hours."]}}